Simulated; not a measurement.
{"formula": "Cd5ZnO6", "space_group": "C2/m", "property": "spin–orbit splittings at the band edges", "method": {"name": "r²SCAN with spin–orbit coupling", "program": "dft", "known_error": "In our tests on 11 semiconductors with no atom heavier than tellurium, r²SCAN's split-off energies were typically 5% under the measured ones (in Carrier and Wei, arXiv:cond-mat/0403409), while its gaps are usually too narrow, and its spin splittings have had only one test against measurement (Sakano et al., arXiv:1205.3005)."}, "notes": ["The bands, and so the gap, were made self-consistent with spin–orbit coupling, with no atom moved.", "The crystal has an inversion, which with time reversal keeps every level twofold, so no band's spins are split.", "Coordinates of k are in the reciprocal axes of the conventional cell.", "The remaining notes are on the crystal's structure and ground state.", "The gap of an oxide of Zn, Cd, In or tetravalent Sn in r²SCAN is often half the real one."], "structure": {"cell": {"a": 5.679, "b": 9.861, "c": 5.672, "beta": 109.41}, "sites": [["Cd", "2a", 0, 0, 0], ["Cd", "4g", 0, 0.334, 0], ["Cd", "4h", 0, 0.1668, 0.5], ["Zn", "2d", 0, 0.5, 0.5], ["O", "4i", 0.2675, 0, 0.7306], ["O", "8j", 0.2413, 0.3411, 0.7446]], "relaxed_in": "r²SCAN", "starting_structure": "a calculated one from the Alexandria database"}, "values": {"r²SCAN_gap_without_the_coupling_eV": 0.2, "r²SCAN_gap_with_the_coupling_eV": 0.19, "valence_top_at": "zone-boundary point k = (0.5, 0.5, −0.5)", "conduction_bottom_at": "Γ", "valence_spin_splitting_meV": 0, "valence_spin_splitting_coefficient_α_eV_Å": 0, "conduction_spin_splitting_meV": 0, "conduction_spin_splitting_coefficient_α_eV_Å": 0}, "measured": ["Measured on ZnCd5O6 (alloy, Fm-3m): band gap 1.09 eV (film, ARPES)."], "ground_state": {"method": "r²SCAN", "program": "dft", "energy_above_hull_meV_per_atom": 43, "magnetic_order": "none"}, "notes_on_the_results": {"notes": ["Without the coupling, neither edge is a threefold level that lies clear of the other bands, so no split-off energy is given."]}, "run_times": {"this_property": ["r²SCAN+SOC single point with band energies (12 atoms, 96 k-points, with a search for the band edges over many further k-points): 16 s on 16 vCPUs (AMD EPYC)."]}}